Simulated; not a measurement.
{"formula": "Ca3Fe2Ga2O10", "space_group": "Pc", "property": "refractive index and optical absorption", "method": {"name": "r²SCAN+U by independent particles, moved to HSE06's gap, without excitons, local fields, phonons or spin–orbit coupling", "program": "dft", "known_error": "We have no test on magnets, and in our tests on 54 other crystals with direct gaps over 1.2 eV, it missed the refractive index measured below the gap by 3% on average."}, "notes": ["The onsets share the error of HSE06's gap. In our tests on 44 magnetic insulators of 3d metals, HSE06 missed the measured gap, mostly an edge of absorption, by 0.7 eV on average, and was usually too wide.", "Coordinates of k are in the reciprocal axes of the conventional cell.", "The remaining notes are on the crystal's structure and ground state.", "In our tests on oxides, the gap in r²SCAN with a U missed measured ones by 0.5 eV on average, and was about as often too wide as too narrow.", "r²SCAN+U can choose the wrong magnetic order, or give one to a crystal that really has none."], "caution": "Some of these results are doubtful; see the notes after them.", "values": {"refractive_index_at_long_wavelengths": 2.4, "electronic_permittivity": 5.76, "refractive_index_at_589_nm": 2.98, "refractive_index_at_589_nm_by_polarisation": {"perpendicular to the ab plane": 2.66, "along a": 3.03, "along b": 3.27}, "birefringence_at_long_wavelengths": 0.206, "birefringence_at_589_nm": 0.611, "abbe_number": null, "onset_of_direct_absorption_at_1_per_μm_eV": 1.79, "onset_above_band_gap_eV": 0.28, "onset_of_direct_absorption_at_10_per_μm_eV": 1.91, "direct_absorption_at_589_nm_per_μm": 20, "efficiency_of_an_ideal_solar_cell_0.5_μm_thick_by_direct_absorption_percent": 25.1}, "structure": {"cell": {"a": 5.747, "b": 5.427, "c": 14.552, "beta": 111.45}, "sites": [["Ca", "2a", 0, 0.2285, 0], ["Ca", "2a", 0.1303, 0.2719, 0.2271], ["Ca", "2a", 0.6842, 0.2298, 0.7022], ["Fe", "2a", 0.0797, 0.2539, 0.609], ["Fe", "2a", 0.5653, 0.264, 0.1068], ["Ga", "2a", 0.3992, 0.183, 0.8637], ["Ga", "2a", 0.7172, 0.3112, 0.3668], ["O", "2a", 0.1237, 0.268, 0.753], ["O", "2a", 0.303, 0.0007, 0.6348], ["O", "2a", 0.3486, 0.4882, 0.1351], ["O", "2a", 0.36, 0.2814, 0.9761], ["O", "2a", 0.4378, 0.1503, 0.3625], ["O", "2a", 0.6816, 0.3442, 0.8581], ["O", "2a", 0.7592, 0.2319, 0.249], ["O", "2a", 0.7845, 0.0373, 0.0938], ["O", "2a", 0.8358, 0.4868, 0.5951], ["O", "2a", 0.9925, 0.2149, 0.4726]], "relaxed_in": "r²SCAN+U (U = 2.5 eV on Fe)", "starting_structure": "a calculated one from the Materials Project"}, "ground_state": {"method": "r²SCAN+U", "program": "dft", "energy_above_hull_meV_per_atom": 95, "magnetic_order": "ferromagnetic"}, "notes_on_the_results": {"notes": ["Every transition is moved up by 0.88 eV, which makes the least direct gap 1.56 eV, as in HSE06. The band gap in HSE06 is 1.51 eV, and without phonons nothing is absorbed between the two.", "The transition across r²SCAN+U's least direct gap, at a point near k = (0, 0.32, 0), is weak: its Kane energy 2|p|²/m is 0.02 eV, as a mean over polarisations. The first transition at that point whose mean Kane energy is 1 eV or more lies 2.41 eV higher.", "Some polarisation reaches 1 per μm at 1.60 eV, and at 1.85 eV all of them do, a spread of 0.25 eV. The first polarisation lies at 25° from a and the last along b, 90° apart.", "Up to 9 eV, the mean ε₂, smoothed by 0.1 eV, has peaks of 6.1 at 2.3 eV, 5.4 at 4.0 eV and 2.2 at 6.8 eV.", "Light of 589 nm lies above the direct gap, so the index there is the real part of a complex one, which we haven't tested and which can change fast with the wavelength. The mean index doesn't rise from 656 nm to 486, where it is 3.40 and 2.28, so it has no Abbe number.", "Sunlight (AM1.5G) offers 28.7 mA/cm² above the band gap of 1.51 eV, of which a film 500 nm thick on a mirror, with no reflection at its front, absorbs 22.7 by direct transitions. With only the radiative loss of a perfect absorber with that gap, a film's efficiency would be 25.1%. That is as uncertain as the absorption near the edge.", "The shift exceeds the gap that it corrects, so the strength of the absorption near the edge is uncertain. Where that absorption is strong, the index is uncertain too, even at long wavelengths. In a magnet one shift for all transitions is crude, and those within an ion's own shell, which colour many such crystals, are missing.", "The remaining notes are on the crystal's structure and ground state.", "The gap depends on the magnetic order: on the k-points of the final runs in r²SCAN+U, an order with opposed spins at +1.6 meV per Fe has a gap about 0.5 eV wider than the given order's."]}, "run_times": {"this_property": ["HSE06 single point with band energies (34 atoms, 18 k-points, bands at 10 k-points, spin-polarised): 3.4 min on 16 vCPUs (Intel Xeon).", "r²SCAN+U single point with independent-particle optics (34 atoms, 96 k-points, 300 bands, k·p interpolation between the k-points, spin-polarised): 6.7 min on 16 vCPUs (Intel Xeon).", "r²SCAN+U single point with independent-particle optics (34 atoms, 96 k-points, 1 k-point for the optics, 93 empty bands, spin-polarised): 4.5 min on 16 vCPUs (Intel Xeon).", "Together these used 3.9 vCPU-hours."]}}